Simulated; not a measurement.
{"formula": "PbO", "space_group": "Aem2", "property": "orbital make-up of the electronic states", "method": {"name": "r²SCAN+rVV10, with Löwdin's projections of the states", "program": "our DFT code", "known_error": "In our tests on 61 crystals, our DFT code and VASP agreed within 0.05 eV on a centre and 1 point on a share nine times in ten, but another choice of orbitals often changes a share by 10 to 60% of itself, and typically moves a centre by 0.1 eV, or by 0.3 for an early metal's d and 0.7 for a metal's p."}, "notes": ["Our DFT code projects the states on free atoms' orbitals, made orthogonal by Löwdin's method, and our own script averages over energy, so counts and shares are approximate.", "A shell's centre is the mean energy of the middle 80% of its filled states, over all its element's atoms, and its marks are the means around their 10% and 90% points. Its count includes its share of the bonds, so a formally empty shell has one too.", "What a shell has below the lowest energy that is counted, as in the 2s bands of N, O and F, is left out, so its count can be short.", "Energies are from the valence-band top, and states are counted down to −12 eV, or −17 for Pb 6s. A shell may have gaps between its marks, so its centre is a mean and needn't be a level. Weight in a distant band can pull a mark far out, and the centre too.", "The shares of the highest filled and the lowest empty state are means over any states that are degenerate with them. Those within 0.3 eV can differ, since a flatter band nearby can outweigh that state.", "The rest of the states lies in shells that aren't named, such as most elements' outer s, or in no orbital, as between the atoms.", "These states are calculated without spin–orbit coupling, which would split Pb 6p.", "The remaining notes are on the crystal's structure and ground state.", "The gap in r²SCAN+rVV10 is typically 20 to 30% too narrow, by our tests.", "With spin–orbit coupling a gap in r²SCAN+rVV10 is usually too narrow, so it needn't be nearer the real one than the gap without."], "caution": "The crystal's structure or ground state is in some doubt; see the notes after the results.", "values": {"filled_shells": {"Pb 6s": {"electrons_per_atom": 1.7, "centre_eV": -6.01, "lower_mark_eV": -7.9, "upper_mark_eV": -0.8}, "Pb 6p": {"electrons_per_atom": 1.2, "centre_eV": -2.66, "lower_mark_eV": -5.6, "upper_mark_eV": -0.7}, "O 2p": {"electrons_per_atom": 4.9, "centre_eV": -2.29, "lower_mark_eV": -5.6, "upper_mark_eV": -0.7}}, "shares_within_0.3_eV_of_the_valence_band_top_percent": {"O 2p": 66, "Pb 6s": 20, "Pb 6p": 13, "the rest": 2}, "shares_within_0.3_eV_of_the_conduction_band_bottom_percent": {"Pb 6p": 68, "O 2p": 13, "Pb 6s": 1, "the rest": 18}, "shares_of_the_highest_filled_state_percent": {"O 2p": 70, "Pb 6s": 19, "Pb 6p": 9, "the rest": 2}, "shares_of_the_lowest_empty_state_percent": {"Pb 6p": 71, "O 2p": 10, "the rest": 19}}, "structure": {"cell": {"a": 6.057, "b": 4.871, "c": 5.07}, "sites": [["Pb", "4c", 0.229, 0.25, 0], ["O", "4c", 0.1344, 0.25, 0.444]], "relaxed_in": "r²SCAN+rVV10", "starting_structure": "a calculated one from the Open Quantum Materials Database"}, "ground_state": {"method": "r²SCAN+rVV10", "program": "our DFT code", "energy_above_hull_meV_per_atom": 36, "magnetic_order": "none"}, "notes_on_the_results": {"notes": ["The remaining notes are on the crystal's structure and ground state.", "The crystal lies 36 meV per atom above another structure of this formula, a measured one (COD 9012701) in space group P4/nmm."]}, "run_times": {"this_property": ["Our DFT code, r²SCAN+rVV10 single point with density of states (4 atoms, 196 k-points, 2,304-point k-mesh for the density of states): 26 s on 4 vCPUs (AMD EPYC)."]}}